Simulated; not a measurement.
{"formula": "HgAsP", "space_group": "R3m", "property": "large polarons", "method": {"name": "r²SCAN+rVV10, by Fröhlich's model and Feynman's solution of it, from the band masses, the Born charges and the vibrations at Γ, with the response to a field in r²SCAN", "program": "dft", "known_error": "In our tests on six simple semiconductors and halides, the electrons' coupling lay within 20% of the value that follows from measurements in five (listed by Devreese, arXiv:cond-mat/0004497) and was half of it in CuCl (whose measured phonon we took from memory), and holes, edges of d or f bands and compounds of Pb, Bi or Po weren't tested."}, "notes": ["Spin–orbit coupling is left out. Where an edge is made of the levels of Hg or As, other than s levels, it can change that carrier's mass severalfold, and the other values change with the mass.", "Masses are in electron masses, at the polar phonons' energy from each band edge, and α is the Fröhlich coupling. The model leaves out short-range forces, which can trap a carrier whatever its α.", "Here k is in the reciprocal vectors of the cell that is given.", "The remaining notes are on the crystal's structure and ground state.", "Without spin–orbit coupling, a narrow gap in r²SCAN+rVV10 of a compound of Sb, Te, Hg or Tl can be too wide as well as too narrow."], "caution": "Some of these results are doubtful; see the notes after them.", "values": {"electron_frohlich_coupling": null, "electron_polaron_binding_meV": null, "electron_polaron_mass_m_e": null, "hole_frohlich_coupling": null, "hole_polaron_binding_meV": null, "hole_polaron_mass_m_e": null, "mean_longitudinal_polar_phonon_meV": null}, "structure": {"cell": {"a": 3.413, "c": 22.104}, "sites": [["Hg", "3a", 0, 0, 0], ["As", "3a", 0, 0, 0.1948], ["P", "3a", 0, 0, 0.4689]], "relaxed_in": "r²SCAN+rVV10", "starting_structure": "a calculated one from the Alexandria database"}, "ground_state": {"method": "r²SCAN+rVV10", "program": "dft", "energy_above_hull_meV_per_atom": 63, "magnetic_order": "none"}, "notes_on_the_results": {"notes": ["A polar vibration is so soft that the coupling depends on small errors in the forces. The lowest polar one lies at 22 cm⁻¹, and its kinetic energy is 47% As, 35% Hg and 19% P. Adding (2.5 meV)² to the square of each vibration's energy changes the coupling by more than our limit of 8%.", "ε∞ is 13.04 and ε₀ is 13.5, and 1/ε∞ − 1/ε₀, as a mean over directions, is 0.00254. The longitudinal polar modes that screen most lie between 3 and 42 meV. One mean stands for them only roughly. Of all this, only ε∞ counts as a value.", "Electrons, at a point near k = (0.33, 0, 1.16): the conductivity mass is 0.22, and α uses ⟨√m⟩² = 0.23. Summed over the polar modes, α is 0.08, and with a mean phonon of 4 meV the length √(ħ/2mω) is 64.8 Å. The polaron is bound by 0.31 meV, and its mass is 0.23. None of these numbers for the electrons counts as a value, since they rest on that soft vibration, and since in r²SCAN+rVV10 another valley at a point near k = (0.33, 0, 1.17), or a flat stretch of the band, lies within 0.05 eV of their edge, and the model leaves that out.", "Holes, at Γ: the conductivity mass is 0.29, and α uses ⟨√m⟩² = 1.0. Summed over the polar modes, α is 0.19, and with a mean phonon of 4 meV the length √(ħ/2mω) is 31.0 Å. The polaron is bound by 0.77 meV, and its mass is 0.31. With the band's anisotropy, the coupling is taken to add to the polaron's mass as α = 0.42 would in a round band. By direction and band, the masses run from about 0.087 to 17 or more, so one mass stands for them only roughly. None of these numbers for the holes counts as a value, since they rest on that soft vibration, and since in some directions their band turns back short of the energy at which its mass is fitted, which can make the conductivity mass several times too light.", "With so narrow a calculated gap, ε∞ and a light band's mass can be far off, and the polarons' values with them.", "The remaining notes are on the crystal's structure and ground state.", "The crystal's relaxation began in space group Cm with 3 atoms in the primitive cell, and ended within 0.03 Å of the higher symmetry of space group R3m."]}, "run_times": {"this_property": ["r²SCAN+rVV10 finite-difference Γ-point phonons with their ground state (3 atoms, 288 k-points): 73 s on 4 vCPUs (Intel Xeon 6975P-C).", "r²SCAN DFPT permittivity and Born charges with their ground state (3 atoms, 288 k-points, 15×15×15 k-mesh for the density and further k-points of its own for the field's response): 9.5 min on 4 vCPUs (AMD EPYC 7R43).", "r²SCAN+rVV10 single point with band energies, 7 runs (3 atoms, 288 k-points): from 5 s (bands at 1 k-point) to 15 s (bands at 27 k-points) on 4 vCPUs, summing to 69 s.", "Together these used 47 vCPU-minutes."]}}